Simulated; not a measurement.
{"formula": "YPt4CuAl2", "space_group": "R-3m", "property": "electric field gradients and quadrupole couplings", "method": {"name": "r²SCAN", "program": "dft", "known_error": "These runs use's own PAW data, which differ from the ground state's."}, "notes": ["The gradients are for atoms at rest. Vzz is the tensor's principal value of largest size. A coupling is the size of eQVzz/h, for the isotope's tabulated quadrupole moment Q (Stone, IAEA, INDC(NDS)-0833, 2021). A site's number counts its element's sites in the structure's order.", "Spin–orbit coupling is left out, which can move the gradients at and beside Pt. In our tests it moved some heavy elements' by next to nothing, and Bi's in Bi₂Se₃ by over half."], "caution": "Some of these results are doubtful; see the notes after them.", "values": {"sites": {"Y": {"Vzz_1e21_V_per_m2": -2.31, "asymmetry": 0.0}, "Pt1": {"Vzz_1e21_V_per_m2": 3.77, "asymmetry": 0.0, "Vzz_axis": "along c (towards a neighbouring Al)"}, "Pt2": {"Vzz_1e21_V_per_m2": -2.1, "asymmetry": 0.0, "Vzz_axis": "along c (towards a neighbouring Cu)"}, "Cu": {"Vzz_1e21_V_per_m2": -0.59, "asymmetry": 0.0, "isotope": "63Cu", "quadrupole_coupling_size_MHz": 3.11, "highest_NQR_line_MHz": 1.56}, "Al": {"Vzz_1e21_V_per_m2": 2.39, "asymmetry": 0.0, "isotope": "27Al", "quadrupole_coupling_size_MHz": 8.46, "highest_NQR_line_MHz": 2.54}}}, "structure": {"cell": {"a": 4.229, "c": 25.605}, "sites": [["Y", "3a", 0, 0, 0], ["Pt", "6c", 0, 0, 0.1322], ["Pt", "6c", 0, 0, 0.4021], ["Cu", "3b", 0, 0, 0.5], ["Al", "6c", 0, 0, 0.2377]], "relaxed_in": "r²SCAN", "starting_structure": "a calculated one from the Alexandria database"}, "ground_state": {"method": "r²SCAN", "program": "dft", "energy_above_hull_meV_per_atom": 92, "magnetic_order": "none"}, "notes_on_the_results": {"notes": ["At Pt2, a coarser mesh of k-points changes the gradient by 8%.", "By Löwdin's projections in the DFT code, Pt1's d orbitals hold 9.13 electrons, and dxy + dx²−y² − (dxz + dyz)/2 − dz² is 0.00, with z along the axis of Vzz; Pt2's d orbitals hold 9.10 electrons, and dxy + dx²−y² − (dxz + dyz)/2 − dz² is −0.10, with z along the axis of Vzz. These counts move charge from anions to cations, so they compare only between sites with like neighbours, and to about 0.03 electron. A positive imbalance makes Vzz more positive, but uneven p orbitals, which aren't counted, often outweigh it.", "The gradient at Pt1 and Pt2 is what is left of large parts that cancel.", "At Y, Cu and Al, a coarser mesh of k-points may change the gradient by up to a quarter, or by 0.04 × 10²¹ V/m² where it is small.", "We haven't compared a gradient at Pt1 and Pt2 with measurement, so the known error doesn't cover it."]}, "run_times": {"this_property": ["r²SCAN single point with electric field gradients (8 atoms, 3,200 k-points): 1.7 min on 4 vCPUs (Intel Xeon).", "r²SCAN single point with electric field gradients on a coarser k-mesh as a check (8 atoms, 1,350 k-points): 22 s on 4 vCPUs (Intel Xeon).", "r²SCAN single point (8 atoms, 722 k-points): 37 s on 4 vCPUs (Intel Xeon).", "Together these used 11 vCPU-minutes."]}}